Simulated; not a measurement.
{"formula": "C5H6OS2", "space_group": "P2_1/c", "property": "Bader charges", "method": {"name": "r²SCAN+rVV10, with Bader's analysis of the density", "program": "our DFT code", "known_error": "In our tests on over 100 crystals, our DFT code's and VASP's mean charges of an element differed by 0.01 e in the median, and by about 0.3 e at most, in perchlorates, where our DFT code's match a calculation with all the electrons."}, "notes": ["Sites are numbered by element in the order of the structure's list, and are given only where an element's atoms differ by 0.05 e or more.", "A Bader charge is not an oxidation state: in a salt it's usually smaller, and in an alloy it also counts how the atoms share the space.", "Our own script averages the atoms' charges, and gives any maximum of the density on a bond between two like atoms of a non-metal or metalloid to those atoms.", "The remaining notes are on the crystal's structure and ground state.", "In a crystal of molecules, the gap in r²SCAN+rVV10 was typically 35 to 45% narrower than by G₀W₀ in our tests."], "values": {"mean_charges_e": {"C": 0.11, "H": 0.05, "O": -1.2, "S": 0.18}, "charges_of_unlike_sites_e": {"C1": 0.0, "C2": -0.15, "C3": 0.0, "C4": -0.15, "C5": 0.84, "H1": 0.07, "H2": 0.03, "H3": 0.04, "H4": 0.07, "H5": 0.06, "H6": 0.02}, "mean_basin_volumes_Å3": {"C": 9.3, "H": 6.1, "O": 18.7, "S": 24.8}}, "structure": {"cell": {"a": 3.802, "b": 12.034, "c": 13.242, "beta": 89.87}, "sites": [["C", "4e", 0.0324, 0.1059, 0.0754], ["C", "4e", 0.0862, 0.1848, 0.5988], ["C", "4e", 0.0606, 0.648, 1.0002], ["C", "4e", 0.1268, 0.2095, 0.1307], ["C", "4e", 0.3778, 0.1671, 0.7794], ["H", "4e", 0.1009, 0.6246, 0.4952], ["H", "4e", 0.143, 0.1108, 0.4521], ["H", "4e", 0.139, 0.5529, 0.3788], ["H", "4e", 0.1756, 0.7173, 0.0414], ["H", "4e", 0.2672, 0.0572, 0.0581], ["H", "4e", 0.2646, 0.5851, 0.989], ["O", "4e", 0.4902, 0.6339, 0.6429], ["S", "4e", 0.2264, 0.0802, 0.6808], ["S", "4e", 0.3088, 0.1913, 0.2502]], "relaxed_in": "r²SCAN+rVV10", "starting_structure": "a measured one from the Crystallography Open Database"}, "ground_state": {"method": "r²SCAN+rVV10", "program": "our DFT code", "energy_above_hull_meV_per_atom": 149, "magnetic_order": "none"}, "notes_on_the_results": {"notes": ["The remaining notes are on the crystal's structure and ground state.", "Its volume ends 5% smaller than in the measured structure from which it began. The calculation leaves out thermal and zero-point expansion."]}, "run_times": {"this_property": ["Our DFT code, r²SCAN+rVV10 single point with Bader charges (56 atoms, 72 k-points): 25 s on 16 vCPUs (AMD EPYC)."]}}